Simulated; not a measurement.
{"formula": "NbVNi14", "space_group": "P4/mmm", "property": "magnetic ground state among collinear orders", "method": {"name": "r²SCAN", "program": "dft", "known_error": "On metals of V to Ni other than oxides and halides in our tests, it told rightly whether a magnet has a net moment or is an antiferromagnet in 82 of 96, made strong magnets' net moments 14% too large on average, and gave moments to 13 of 22 that have no magnetic order. Its competing phases and elements may have used any of our builds. Put on one zero, their energies agreed within 0.13 meV per atom in nine of ten, but about one magnetic run in fifty ended in another state."}, "notes": ["The moments are spins alone, and a site's is that within a sphere whose radius is about 0.4 of its atom's shortest bond.", "A label such as Ni1 counts that element's sites, in the structure's order.", "Moments that are too large can reverse the polarisation's sign, as they do in iron.", "In our tests r²SCAN made most magnetic metals' net moments too large, a few by over half. A weak moment can be several times too large, and even a large one may not be real."], "caution": "Some of these results are doubtful; see the notes after them.", "values": {"magnetic_order": "ferrimagnetic", "kind_of_order_is_decided_in_this_method": true, "net_moment_μB_per_formula_unit": 4.68, "magnetisation_T": 0.31, "site_moments_μB": {"Nb": -0.08, "V": -0.46, "Ni1": 0.89, "Ni2": 0.9, "Ni3": [0.74, 0.67], "Ni5": 0.33}, "spin_polarisation_at_fermi_level_percent": -81, "list_of_orders": [{"order": "the ground state's order (spins opposed in all of the Ni5–V pairs at 2.49 Å)", "energy_meV_per_magnetic_atom": -3.8}, {"order": "no moments", "energy_meV_per_magnetic_atom": 69}]}, "structure": {"cell": {"a": 5.014, "c": 7.008}, "sites": [["Nb", "1a", 0, 0, 0], ["V", "1c", 0.5, 0.5, 0], ["Ni", "1b", 0, 0, 0.5], ["Ni", "1d", 0.5, 0.5, 0.5], ["Ni", "2e", 0, 0.5, 0.5], ["Ni", "2f", 0, 0.5, 0], ["Ni", "8r", 0.2538, 0.2538, 0.2544]], "relaxed_in": "r²SCAN", "starting_structure": "a calculated one from the Alexandria database"}, "ground_state": {"method": "r²SCAN", "program": "dft", "energy_above_hull_meV_per_atom": 34}, "notes_on_the_results": {"notes": ["By their coarse meshes of k-points, the list's energies can be several meV off.", "The polarisation is averaged over about 0.1 eV, and is negative since it favours the minority spin.", "Spins are parallel out to 2.51 Å, and opposed in all of the Ni2–V pairs at 3.50 Å and in none of the Ni1–Ni2 pairs at 3.55 Å. That leaves out the Ni atoms with smaller moments.", "This is the lowest state found from 72 collinear starts. The list's distances and energies, per magnetic atom, are from rougher runs with fewer k-points, on the structure relaxed from parallel spins. The differences below zero are too small for those runs to tell, and the lowest had no final run. Some spins of a parallel start turned over by themselves, so there is no relaxed parallel state to compare with. The atoms that count as magnetic here are all of the V and 2/7 of the Ni."]}}